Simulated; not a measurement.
{"formula": "RbSn3As3", "space_group": "Pnma", "property": "electric field gradients and quadrupole couplings", "method": {"name": "r²SCAN+rVV10", "program": "dft", "known_error": "In our tests on 74 crystals, 83 quadrupole couplings of various elements lay typically 10% from the measured ones, and within 25% four times in five, though small ones can be far off."}, "notes": ["The gradients are for atoms at rest. Vzz is the tensor's principal value of largest size. A coupling is the size of eQVzz/h, for the isotope's tabulated quadrupole moment Q (Stone, IAEA, INDC(NDS)-0833, 2021). A site's number counts its element's sites in the structure's order.", "Spin–orbit coupling is left out, which can move the gradients at and beside Sn. In our tests it moved some heavy elements' by next to nothing, and Bi's in Bi₂Se₃ by over half."], "caution": "Some of these results are doubtful; see the notes after them.", "values": {"sites": {"Rb": {"Vzz_1e21_V_per_m2": -2.45, "asymmetry": 0.34, "isotope": "87Rb", "quadrupole_coupling_size_MHz": 7.92, "highest_NQR_line_MHz": 4.04}, "Sn1": {"Vzz_1e21_V_per_m2": -13.8, "asymmetry": 0.25}, "Sn2": {"Vzz_1e21_V_per_m2": -5.83, "asymmetry": 0.86}, "Sn3": {"Vzz_1e21_V_per_m2": -11.3, "asymmetry": 0.43}, "As1": {"Vzz_1e21_V_per_m2": -8.17, "asymmetry": 0.4, "Vzz_axis": "at 61° to its shortest bond (to Sn)", "isotope": "75As", "quadrupole_coupling_size_MHz": 61.5, "highest_NQR_line_MHz": 31.5}, "As2": {"Vzz_1e21_V_per_m2": 14.5, "asymmetry": 0.52, "Vzz_axis": "towards a neighbouring Sn", "isotope": "75As", "quadrupole_coupling_size_MHz": 109, "highest_NQR_line_MHz": 57.1}, "As3": {"Vzz_1e21_V_per_m2": -3.81, "asymmetry": 0.37, "Vzz_axis": "at 81° to its shortest bond (to Sn)", "isotope": "75As", "quadrupole_coupling_size_MHz": 28.6, "highest_NQR_line_MHz": 14.6}}}, "structure": {"cell": {"a": 10.403, "b": 4.109, "c": 19.617}, "sites": [["Rb", "4c", 0.2132, 0.25, 0.0407], ["Sn", "4c", 0.0197, 0.25, 0.6237], ["Sn", "4c", 0.3214, 0.25, 0.3485], ["Sn", "4c", 0.397, 0.25, 0.7411], ["As", "4c", 0.0254, 0.25, 0.877], ["As", "4c", 0.1222, 0.25, 0.4283], ["As", "4c", 0.2641, 0.25, 0.2184]], "relaxed_in": "r²SCAN+rVV10", "starting_structure": "a calculated one from the Materials Project"}, "ground_state": {"method": "r²SCAN+rVV10", "program": "dft", "energy_above_hull_meV_per_atom": 0, "magnetic_order": "none"}, "notes_on_the_results": {"notes": ["By Löwdin's projections, As1's p orbital along the axis of Vzz holds 1.42 electrons, and the two across it 1.19 each on average; As2's p orbital along the axis of Vzz holds 1.09 electrons, and the two across it 1.34 each on average; As3's p orbital along the axis of Vzz holds 1.27 electrons, and the two across it 1.17 each on average. These counts move charge from anions to cations, so they compare only between sites with like neighbours, and to about 0.03 electron. In our tests such counts followed large changes of a gradient, but not always those of about 10%.", "Where the asymmetry is near 1, Vzz's sign and axis say little.", "The remaining notes are on the crystal's structure and ground state.", "At its size, the gap in r²SCAN+rVV10 is typically 20 to 40% too narrow, by our tests, and can be under half the real one."]}, "run_times": {"this_property": ["r²SCAN+rVV10 single point with electric field gradients (28 atoms, 48 k-points): 23 s on 16 vCPUs (AMD EPYC).", "r²SCAN+rVV10 single point (28 atoms, 48 k-points): 40 s on 16 vCPUs (AMD EPYC).", "Together these used 17 vCPU-minutes."]}}